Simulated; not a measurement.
{"material": "amorphous SiO₂/largely crystalline HfO₂ with an oxide layer of 75% P and 25% Sr", "family": "dipole layers between amorphous silica and largely crystalline hafnia", "design": {"dopant": "Sr", "codopant": "P", "share": 75}, "added_cations_1e14_per_cm2": {"P": 5.44, "Sr": 1.81}, "method": "Learned potentials made this structure. NEP89 quenched the two films, and PET-MAD relaxed them, and then, with every mass set to 25 u, melted the middle of the stack at 5000 K, held it at 3200 K for 4.5 ps, cooled it to 1400 K in 9 ps and then to 100 K, and relaxed it. r²SCAN at 500 eV (PAW, Γ point, dipole correction) then relaxed it for up to 12 steps, towards 0.12 eV/Å. Atoms tagged 0 stayed where the potentials put them, and those tagged 2 moved as one body. The undoped stacks' and crystalline oxides' values were calculated beforehand in the DFT code, with the same PAW files. A threshold shift is the vacuum step of a blank, which is the same stack with a layer of HfO₂, less this stack's. In trials with P alone, no chain of bonds joined the silica to the hafnia in 3 of 16 cells. The shift of such a cell is that of two separate faces with the oxide between them, and not of a bonded gate stack.", "check_against_measurements": "This method missed its check: for six elements, differences between mean shifts were 0.32 V off, where 0.25 was allowed and predicting no change gives 0.44. That supports a large change's direction, and not its size. The other quantities are unchecked. No measured shift was compared for P. Measured with Sr alone, in other stacks: the most negative of five caps of unknown dose (Kirsch et al., Applied Physics Letters, 2008), whose shifts were 0.25 to 0.6 V in size (Sivasubramani et al., VLSI Symposium 2007).", "limits": "There is no silicon channel, gate metal or fixed charge, and the layer was put at the interface by hand. The potentials have no explicit long-range electrostatics. PET-MAD's energies favour large dipoles more than r²SCAN's do, so it probably exaggerates differences between layers. The slab's free faces can set its gap. The melt's height is fixed by an assumed volume for each oxide, which the added thickness mostly repeats.", "note": "This is one small glass. Its step scatters from glass to glass by 0.6 to 1.2 V, depending on the layer, so only the mean of many is a prediction. A state's shares are as the DFT code divides it among the atoms, and another division would give other shares.", "zero_of_the_shifts": "The blank only adds HfO₂ to HfO₂, which should shift nothing, yet its vacuum step lies 0.26 ± 0.05 V from that of the stack with no layer, for an unknown cause. So the zero of these shifts is unsure by about that much, and those from the blank were mostly more negative than the measured ones.", "threshold_shift_of_all_cells_V": {"mean": -0.526, "standard_error": 0.096, "cells": 126, "mean_from_the_stack_with_no_layer": -0.262}, "r2SCAN": {"vacuum_step_hafnia_less_silica_eV": -3.097, "slab_gap_eV": 2.794, "highest_filled_state_shares": {"O": 0.95, "Si": 0.04, "Hf": 0.0, "Sr": 0.02, "P": 0.0}, "lowest_empty_state_shares": {"O": 0.41, "Si": 0.0, "Hf": 0.59, "Sr": 0.0, "P": 0.0}, "threshold_shift_V": 1.801, "largest_force_left_eV_per_angstrom": 0.118, "dopants": {"P": {"effective_coordination_number": 3.85, "oxygen_bond_angstrom": 1.537, "share_of_its_oxygens_on_Si": 0.22, "share_of_its_oxygens_on_Hf": 0.52}, "Sr": {"effective_coordination_number": 4.19, "oxygen_bond_angstrom": 2.487, "share_of_its_oxygens_on_Si": 0.6, "share_of_its_oxygens_on_Hf": 0.0}}, "Si_O_Si_bridges": 46, "oxygens_on_one_Si": 6, "O_O_bonds": 0}, "structure_from_the_learned_potentials": {"cell_angstrom": [10.5, 10.5, 30.0], "elements": "O O Si O O O O Si O O O Si O O O Si O Si Si O O O O O O O Si O Si Si O O O Si O O Si O Si O Si O O O O Si O O Si O Si O O O O Si O O Si O O Si Si O O Si Si O Si Si O O O O Hf O O O O O O O O O Hf Hf O Hf Hf O O Hf O Hf O O O Hf O Hf Hf O O O O O O Hf Hf O O O Hf Hf O O Hf O Hf O O Hf O O O Hf O O O O Hf Hf O Hf O O O Hf O O O O Hf Hf O O Sr P O O O P O O O P O O O O P P O O O O Sr O P", "tags": "1000100110000110010010110010011010101111100110011111001110000100111100112212111222122212111221121121212122212211121212112222122111122211211121211111111111111111111111111", "positions_angstrom": [[5.076, 0.655, 9.574], [10.329, 9.98, 5.473], [3.38, 1.358, 6.176], [6.757, 5.049, 8.37], [0.498, 9.61, 10.177], [6.169, 8.656, 5.673], [4.841, 9.188, 7.855], [3.86, 8.075, 11.671], [5.592, 4.742, 13.565], [3.032, 5.545, 5.248], [8.821, 7.913, 5.549], [7.364, 7.682, 6.216], [7.902, 3.769, 6.401], [6.738, 8.687, 10.442], [5.017, 8.986, 12.357], [0.332, 0.782, 6.292], [10.494, 8.426, 7.582], [4.224, 2.045, 9.191], [10.331, 9.633, 8.671], [9.469, 2.91, 8.397], [7.102, 3.025, 10.075], [4.723, 3.605, 8.997], [5.879, 5.21, 10.87], [2.668, 10.337, 9.299], [10.488, 4.592, 6.693], [1.016, 7.548, 5.282], [10.472, 3.228, 9.615], [3.54, 8.05, 5.91], [9.413, 3.357, 6.837], [5.514, 5.844, 12.327], [3.184, 1.637, 16.212], [0.295, 0.471, 7.895], [0.713, 1.856, 9.933], [10.304, 8.426, 5.951], [4.055, 6.519, 12.088], [1.853, 0.997, 5.856], [1.042, 9.304, 11.798], [8.47, 8.432, 12.222], [7.755, 0.855, 13.388], [7.526, 3.748, 12.536], [1.994, 0.971, 10.297], [9.912, 2.078, 5.969], [6.963, 6.157, 5.913], [8.288, 1.401, 11.935], [0.886, 4.509, 9.171], [3.625, 4.202, 6.014], [1.872, 6.428, 7.414], [4.045, 8.398, 10.096], [7.865, 8.392, 9.303], [6.539, 7.046, 12.721], [6.108, 4.235, 9.614], [1.835, 0.359, 11.787], [3.558, 1.579, 7.783], [3.666, 2.724, 5.325], [4.937, 2.455, 12.424], [4.207, 9.77, 9.23], [2.463, 8.586, 12.246], [4.324, 0.111, 5.709], [2.386, 6.914, 5.93], [5.187, 4.408, 6.382], [7.48, 7.823, 7.816], [6.725, 8.653, 12.158], [4.714, 9.126, 6.254], [2.556, 3.998, 7.238], [0.276, 7.782, 11.718], [8.157, 2.9, 11.311], [6.095, 3.184, 13.185], [3.121, 2.143, 10.355], [6.7, 4.818, 6.759], [1.29, 4.928, 7.65], [8.904, 7.301, 10.029], [8.73, 9.726, 8.992], [6.342, 5.723, 24.688], [1.092, 8.477, 22.927], [4.528, 0.584, 20.626], [1.084, 5.749, 22.736], [8.056, 7.756, 18.331], [0.956, 1.345, 14.643], [7.367, 2.747, 17.474], [4.596, 8.479, 22.915], [4.595, 0.503, 22.73], [6.343, 0.473, 24.683], [5.717, 7.285, 18.047], [2.84, 5.724, 24.681], [9.845, 9.597, 23.224], [8.091, 1.76, 24.32], [2.711, 4.647, 21.013], [8.091, 7.008, 24.317], [1.009, 0.807, 20.577], [2.928, 1.917, 20.875], [7.271, 5.397, 18.695], [4.592, 1.761, 24.314], [4.591, 3.227, 22.925], [2.56, 8.841, 19.202], [2.668, 9.84, 20.95], [9.842, 8.161, 24.752], [7.347, 6.294, 16.322], [1.134, 1.214, 16.86], [6.34, 8.164, 24.739], [4.681, 5.918, 20.625], [4.592, 7.014, 24.309], [8.095, 10.104, 19.354], [6.34, 2.914, 24.748], [6.089, 1.826, 20.353], [1.088, 3.224, 22.924], [9.839, 5.72, 24.688], [8.098, 8.474, 22.927], [8.085, 1.15, 20.715], [9.838, 4.343, 23.217], [9.839, 2.912, 24.745], [6.26, 4.569, 21.102], [4.595, 9.518, 19.294], [8.204, 5.316, 20.639], [2.839, 4.345, 23.217], [6.279, 9.944, 21.159], [2.846, 8.163, 24.738], [9.735, 8.684, 19.434], [9.846, 0.471, 24.696], [2.805, 3.289, 19.417], [0.764, 10.001, 18.951], [2.84, 2.913, 24.744], [2.845, 9.596, 23.213], [8.098, 0.498, 22.739], [4.593, 5.748, 22.732], [10.032, 4.617, 21.115], [1.09, 1.76, 24.316], [2.847, 0.472, 24.681], [4.538, 4.441, 19.117], [9.504, 6.931, 20.465], [3.152, 7.133, 20.218], [6.339, 3.374, 19.086], [6.342, 4.345, 23.219], [8.089, 3.22, 22.924], [1.089, 7.01, 24.316], [8.064, 3.261, 20.029], [5.267, 0.2, 16.736], [8.09, 5.748, 22.735], [0.996, 5.977, 20.532], [6.298, 7.16, 20.643], [0.973, 7.538, 19.144], [1.088, 0.502, 22.735], [9.994, 9.678, 21.13], [6.349, 9.596, 23.214], [6.44, 8.758, 19.47], [9.9, 1.796, 20.896], [9.188, 5.974, 12.167], [8.469, 5.486, 14.367], [8.805, 2.892, 16.915], [6.93, 10.01, 13.138], [2.838, 10.274, 17.604], [1.238, 3.382, 16.71], [0.501, 4.535, 17.383], [0.255, 9.968, 15.89], [9.04, 0.561, 14.366], [0.313, 9.692, 13.318], [9.324, 7.317, 11.563], [6.774, 1.96, 14.124], [0.31, 5.792, 16.647], [1.434, 1.933, 18.83], [9.578, 3.96, 17.881], [7.084, 6.645, 17.727], [0.034, 0.123, 14.512], [1.274, 4.737, 18.811], [9.576, 3.529, 10.914], [8.818, 3.443, 15.538], [9.601, 1.604, 17.121], [3.909, 0.617, 13.402], [4.238, 1.74, 18.529], [4.011, 0.798, 17.214]]}, "structure_after_r2SCAN": {"cell_angstrom": [10.5, 10.5, 30.0], "elements": "O O Si O O O O Si O O O Si O O O Si O Si Si O O O O O O O Si O Si Si O O O Si O O Si O Si O Si O O O O Si O O Si O Si O O O O Si O O Si O O Si Si O O Si Si O Si Si O O O O Hf O O O O O O O O O Hf Hf O Hf Hf O O Hf O Hf O O O Hf O Hf Hf O O O O O O Hf Hf O O O Hf Hf O O Hf O Hf O O Hf O O O Hf O O O O Hf Hf O Hf O O O Hf O O O O Hf Hf O O Sr P O O O P O O O P O O O O P P O O O O Sr O P", "tags": "1000100110000110010010110010011010101111100110011111001110000100111100112212111222122212111221121121212122212211121212112222122111122211211121211111111111111111111111111", "positions_angstrom": [[5.028, 0.627, 9.616], [10.329, 9.98, 5.473], [3.38, 1.358, 6.176], [6.757, 5.049, 8.37], [0.483, 9.589, 10.162], [6.169, 8.656, 5.673], [4.841, 9.188, 7.855], [3.776, 8.011, 11.614], [5.503, 4.711, 13.506], [3.032, 5.545, 5.248], [8.821, 7.913, 5.549], [7.364, 7.682, 6.216], [7.902, 3.769, 6.401], [6.692, 8.68, 10.38], [4.948, 8.91, 12.275], [0.332, 0.782, 6.292], [10.494, 8.426, 7.582], [4.216, 2.046, 9.195], [10.331, 9.633, 8.671], [9.469, 2.91, 8.397], [7.126, 3.051, 10.055], [4.723, 3.605, 8.997], [5.871, 5.23, 10.841], [2.629, 10.332, 9.253], [10.488, 4.592, 6.693], [1.016, 7.548, 5.282], [10.475, 3.226, 9.61], [3.54, 8.05, 5.91], [9.413, 3.357, 6.837], [5.455, 5.829, 12.289], [3.053, 1.692, 15.784], [0.295, 0.471, 7.895], [0.682, 1.837, 9.948], [10.304, 8.426, 5.951], [3.982, 6.464, 12.043], [1.853, 0.997, 5.856], [1.018, 9.276, 11.742], [8.405, 8.389, 12.184], [7.625, 0.852, 13.283], [7.549, 3.787, 12.527], [1.975, 0.963, 10.268], [9.912, 2.078, 5.969], [6.963, 6.157, 5.913], [8.266, 1.43, 11.907], [0.897, 4.499, 9.172], [3.625, 4.202, 6.014], [1.872, 6.428, 7.414], [3.951, 8.362, 10.046], [7.849, 8.44, 9.26], [6.476, 7.029, 12.69], [6.106, 4.237, 9.602], [1.868, 0.306, 11.747], [3.558, 1.579, 7.783], [3.666, 2.724, 5.325], [5.06, 2.508, 12.124], [4.164, 9.753, 9.208], [2.399, 8.519, 12.233], [4.324, 0.111, 5.709], [2.386, 6.914, 5.93], [5.187, 4.408, 6.382], [7.48, 7.823, 7.816], [6.658, 8.609, 12.076], [4.714, 9.126, 6.254], [2.556, 3.998, 7.238], [0.227, 7.762, 11.69], [8.169, 2.939, 11.289], [6.086, 3.22, 13.065], [3.092, 2.137, 10.344], [6.7, 4.818, 6.759], [1.29, 4.928, 7.65], [8.911, 7.362, 9.948], [8.723, 9.771, 8.973], [6.135, 5.835, 24.23], [0.885, 8.589, 22.469], [4.324, 0.708, 20.18], [0.877, 5.861, 22.278], [7.833, 7.874, 17.861], [0.641, 1.425, 14.445], [7.207, 2.827, 17.078], [4.389, 8.59, 22.457], [4.388, 0.615, 22.272], [6.136, 0.584, 24.225], [5.495, 7.38, 17.624], [2.633, 5.836, 24.224], [9.638, 9.708, 22.767], [7.884, 1.872, 23.862], [2.508, 4.751, 20.572], [7.884, 7.12, 23.859], [0.798, 0.93, 20.152], [2.749, 2.039, 20.454], [7.065, 5.51, 18.257], [4.385, 1.873, 23.856], [4.384, 3.339, 22.467], [2.355, 8.945, 18.777], [2.448, 9.956, 20.515], [9.635, 8.273, 24.294], [7.119, 6.383, 15.885], [0.98, 1.263, 16.546], [6.133, 8.276, 24.281], [4.489, 6.05, 20.16], [4.385, 7.125, 23.851], [7.897, 10.217, 18.904], [6.133, 3.026, 24.291], [5.866, 1.969, 19.941], [0.881, 3.336, 22.466], [9.632, 5.831, 24.23], [7.891, 8.585, 22.469], [7.856, 1.264, 20.259], [9.63, 4.455, 22.759], [9.632, 3.024, 24.287], [6.055, 4.698, 20.643], [4.38, 9.597, 18.905], [8.021, 5.418, 20.178], [2.632, 4.457, 22.759], [6.102, 10.084, 20.7], [2.638, 8.275, 24.28], [9.532, 8.808, 18.951], [9.638, 0.583, 24.238], [2.618, 3.416, 18.987], [0.577, 10.14, 18.507], [2.632, 3.025, 24.286], [2.638, 9.708, 22.755], [7.891, 0.61, 22.281], [4.386, 5.86, 22.274], [9.839, 4.733, 20.665], [0.883, 1.872, 23.858], [2.64, 0.584, 24.223], [4.337, 4.573, 18.669], [9.295, 7.032, 19.964], [2.898, 7.231, 19.837], [6.13, 3.494, 18.637], [6.135, 4.457, 22.761], [7.882, 3.332, 22.467], [0.882, 7.122, 23.858], [7.853, 3.365, 19.591], [5.125, 0.253, 16.407], [7.882, 5.86, 22.277], [0.804, 6.11, 20.074], [6.074, 7.313, 20.209], [0.768, 7.662, 18.684], [0.88, 0.614, 22.277], [9.804, 9.744, 20.672], [6.142, 9.708, 22.756], [6.237, 8.884, 19.003], [9.673, 1.875, 20.503], [9.129, 5.94, 11.98], [8.631, 5.572, 14.202], [8.667, 2.915, 16.57], [6.793, 10.028, 12.978], [2.681, 10.398, 17.244], [1.122, 3.464, 16.355], [0.326, 4.606, 16.958], [0.18, 9.961, 15.696], [8.824, 0.422, 14.317], [0.154, 9.735, 13.146], [9.282, 7.317, 11.474], [6.632, 1.943, 14.026], [0.083, 5.818, 16.154], [1.227, 2.08, 18.474], [9.42, 4.043, 17.502], [6.862, 6.751, 17.28], [-0.155, 0.121, 14.34], [1.098, 4.899, 18.364], [9.602, 3.533, 10.923], [8.764, 3.396, 15.176], [9.44, 1.643, 16.9], [4.082, 0.635, 13.08], [4.067, 1.865, 18.108], [3.863, 0.892, 16.808]]}, "run_times": ["melt and quench of 2 cells with the learned potential PET-MAD, 64 runs (169 atoms): 3,320 to 8,867 s each on 4 vCPUs (AMD EPYC).", "r²SCAN relaxation, 127 runs (169 atoms): 142 to 1,340 s each on 16 vCPUs (AMD EPYC, Intel Xeon).", "HSE06 single point, 4 runs (169 atoms): 420 to 1,516 s each on 16 vCPUs (AMD EPYC, Intel Xeon)."]}